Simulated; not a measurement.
{"formula": "Ca5Pt2Ge", "space_group": "I4/mcm", "property": "optical response and colour of a metal", "method": {"name": "r²SCAN", "program": "dft", "known_error": "In our tests on 21 metals, its reflectance near 633 nm missed the measured one by 4 percentage points in the median, but by 19 to 28 in copper, TiN and AuAl₂, and in an earlier test by 38 in VN."}, "notes": ["The spectrum is that of independent particles, without local fields or spin–orbit coupling. The free electrons' damping isn't calculated, but taken as 0.1 eV. The transitions between bands are smeared by 0.1 eV, and their lifetimes, which would smooth peaks and dips, are left out.", "A reflectance is a flat surface's at normal incidence, and the colour is that of its mirror reflection in daylight. They and ε are means over polarisations. The film is free-standing and has that mean ε, and the sunlight is AM1.5G. The sphere is far smaller than the wavelength, and a value for a range is a mean over photon energy. The dip is the lowest clear local minimum from 390 to 750 nm, and its place is only rough.", "The lowest plasmon is taken as the first energy at which ε₁ rises through zero with an ε₂ under 2, or under 5 if that zero is sharp. The strongest peak of energy loss can lie far higher. Over 8 eV ε₁ often grazes zero, so the plasmon can be many eV wide, and another zero could have counted. Its energy hasn't been tested against measurement."], "structure": {"cell": {"a": 7.681, "c": 14.179}, "sites": [["Ca", "4c", 0, 0, 0], ["Ca", "16l", 0.1738, 0.6738, 0.1394], ["Pt", "8h", 0.3759, 0.8759, 0], ["Ge", "4a", 0, 0, 0.25]], "relaxed_in": "r²SCAN", "starting_structure": "a calculated one from the Alexandria database"}, "values": {"unscreened_plasma_energy_of_free_electrons_eV": 2.28, "least_unscreened_plasma_energy_over_polarisations_eV": 1.92, "polarisation_of_plasmon_and_onset": "across c", "lowest_plasmon_eV": 10.98, "interband_onset_eV": null, "reflectance_percent": {"450 nm": 48, "550 nm": 47, "633 nm": 52, "650 nm": 52}, "permittivity_at_633_nm": {"ε1": -1.6, "ε2": 16}, "dip_in_reflectance": {"wavelength_nm": 500, "reflectance_percent": 44}, "interband_ε2": {"0.5 eV": 49, "0.75 eV": 25, "1 eV": 11, "1.25 eV": 11, "1.5 eV": 18, "2 eV": 15, "3 eV": 7.4, "5 eV": 5.3}, "plasmonic_quality_−ε1/ε2_at_633_nm": 0.1, "colour_CIELAB": {"L*": 75, "a*": 4, "b*": 1, "C*": 5}, "sunlight_absorbed_by_an_opaque_piece_percent": 50, "daylight_through_a_10_nm_film_percent": 34, "width_of_hyperbolic_range_eV": 0.0, "absorption_of_a_small_sphere_in_water_um2_per_um3": {"400 to 700 nm": 24, "700 to 1350 nm": 7.9}, "mean_interband_ε2_from_800_to_2500_nm": 20}, "ground_state": {"method": "r²SCAN", "program": "dft", "energy_above_hull_meV_per_atom": 10, "magnetic_order": "none"}, "notes_on_the_results": {"notes": ["The free electrons' plasma energy is 2.28 eV (2.4 across c and 1.9 along c). The plasmon is given for light polarised across c, where the crystal conducts best. That polarisation's ε₁ first rises through zero at 1.09 eV, but with an ε₂ of 12 that is too damped to count as a plasmon. The lowest zero that is sharp, or has little loss, is the plasmon at 10.98 eV. By axis, the lowest plasmons are: none under 8 eV (a zero at 1.09 eV is too damped) across c and 3.15 eV (a zero at 0.12 eV is too damped) along c.", "Up to 8 eV, the mean ε₂ of the transitions between bands has a local peak of 19 at 1.7 eV. For light polarised across c, the ε₂ of the transitions between bands is already over 1 at 0.3 eV, the lowest energy that is looked at, so no onset is given. A clear window, in which it stays under 1 just above the plasmon, is looked for only where the plasmon lies under 5 eV.", "At 633 nm, by axis, ε is −3.5 + 16i across c and 2.4 + 14i along c. Depending on the polarisation, it reflects 55% across c and 46% along c, a contrast of 9 points.", "Between 0.5 and 5 eV, a small sphere of it in water absorbs with its most prominent peak at 3.08 eV, where its cross-section for each volume is 47 μm² per μm³ and ε is −1.5 + 5.2i. By 5 eV that cross-section has risen further, to 78. The sphere's plasmon needs ε₁ near −3.5 and a small ε₂.", "From 3.16 eV to 4.41 eV, ε₁ is negative for one polarisation and positive for another, and that is the widest of several such stretches. But to count as hyperbolic it has to be larger in size than ε₂ in both, and no such range is 0.05 eV wide. Within that stretch it comes nearest at 4.00 eV, where ε is −1.8 + 5.9i across c and 1.8 + 6.0i along c."]}, "run_times": {"this_property": ["r²SCAN single point with independent-particle optics (16 atoms, 147 k-points, 286 bands, k·p interpolation between the k-points): 3.0 min on 4 vCPUs (AMD EPYC)."]}}